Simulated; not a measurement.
{"formula": "Ag2Bi", "space_group": "Fd-3m", "property": "orbital make-up of the electronic states", "method": {"name": "r²SCAN, with Löwdin's projections of the states", "program": "our DFT code", "known_error": "In our tests on 61 crystals, our DFT code and VASP agreed within 0.05 eV on a centre and 1 point on a share nine times in ten, but another choice of orbitals often changes a share by 10 to 60% of itself, and typically moves a centre by 0.1 eV, or by 0.3 for an early metal's d and 0.7 for a metal's p."}, "notes": ["Our DFT code projects the states on free atoms' orbitals, made orthogonal by Löwdin's method, and our own script averages over energy, so counts and shares are approximate.", "A shell's centre is the mean energy of the middle 80% of its filled states, over all its element's atoms, and its marks are the means around their 10% and 90% points. Its count includes its share of the bonds, so a formally empty shell has one too.", "Energies are from the Fermi level, and states are counted down to −12 eV, or −17 for Bi 6s and Bi 6p. A shell may have gaps between its marks, so its centre is a mean and needn't be a level. Weight in a distant band can pull a mark far out, and the centre too.", "Densities of states are of both spins, and are converged to about 5%, except beside narrow peaks and in dips. Those at the Fermi level are averaged over about 0.1 eV, so beside a steep edge they take in its tail.", "The rest of the states lies in shells that aren't named, such as most elements' outer s, or in no orbital, as between the atoms. Most metals' empty p shells aren't projected on, so their neighbours' counts and shares take in part of that weight.", "These states are calculated without spin–orbit coupling, which would split Bi 6p."], "structure": {"origin_choice": 2, "cell": {"a": 8.041}, "sites": [["Ag", "16c", 0, 0, 0], ["Bi", "8b", 0.375, 0.375, 0.375]], "relaxed_in": "r²SCAN", "starting_structure": "a calculated one from the Alexandria database"}, "values": {"filled_shells": {"Ag 4d": {"electrons_per_atom": 9.9, "centre_eV": -4.75, "lower_mark_eV": -5.9, "upper_mark_eV": -3.6}, "Bi 6s": {"electrons_per_atom": 2.0, "centre_eV": -10.91, "lower_mark_eV": -12.4, "upper_mark_eV": -4.6}, "Bi 6p": {"electrons_per_atom": 3.3, "centre_eV": -3.13, "lower_mark_eV": -6.2, "upper_mark_eV": -0.5}}, "states_at_the_fermi_level_per_eV_per_atom": 0.29, "mean_states_per_eV_per_atom_in_ranges_from_the_fermi_level": {"−1.5 to 0 eV": 0.32, "−0.3 to 0 eV": 0.33, "0 to 0.3 eV": 0.3, "0 to 1.5 eV": 0.32}, "shares_at_the_fermi_level_percent": {"Bi 6p": 61, "Ag 4d": 7, "Bi 6s": 3, "the rest": 30}, "states_at_the_fermi_level_per_eV_per_atom_of_its_element": {"Ag 4d": 0.031, "Bi 6s": 0.024, "Bi 6p": 0.53}}, "ground_state": {"method": "r²SCAN", "program": "our DFT code", "energy_above_hull_meV_per_atom": 105, "magnetic_order": "none"}, "notes_on_the_results": {"notes": ["Within 1.5 eV of the Fermi level the density of states, per eV and atom and averaged over about 0.1 eV, is highest (0.49) at −0.50 eV. Within 1.5 eV of the Fermi level it is lowest (0.096) at −1.05 eV.", "The remaining notes are on the crystal's structure and ground state.", "Spin–orbit coupling takes the ground state's density of states at the Fermi level from 0.29 to 0.38 per eV per atom."]}, "run_times": {"this_property": ["Our DFT code, r²SCAN single point with density of states (6 atoms, 8×8×8 k-mesh, 14×14×14 k-mesh for the density of states): 20 s on 4 vCPUs (AMD EPYC)."]}}